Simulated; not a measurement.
{"formula": "CaZn3O4", "space_group": "Cm", "property": "dielectric response", "method": {"name": "r²SCAN perturbation theory, at 0 K", "program": "our DFT code", "known_error": "In our tests against measurements, in r²SCAN, electronic permittivities of main-group and closed-shell compounds were typically 4% too high (65 crystals), and static ones under 20 were 4% off (85, mostly measured at room temperature)."}, "notes": ["The indices and the reflectance, at normal incidence, hold well below the gap and above the vibrations, and the polarisability is by Clausius and Mossotti's relation. A single permittivity is a mean over directions, and the single index and the reflectance follow from the mean electronic permittivity. The principal indices are listed lowest first, and the birefringence is their spread.", "Tensors have x along a and y in the plane of a and b, and a Born tensor is that of the atom at its site's listed position, with a row for each direction of the field. An element's sites are numbered in the structure's order.", "The listed frequencies are harmonic, at Γ and transverse, with each degenerate set given once. Stability away from Γ wasn't calculated.", "The static permittivity is for a cell that keeps its shape, so it leaves out any part from a piezoelectric strain.", "The remaining notes are on the crystal's structure and ground state.", "The gap of an oxide of Zn, Cd, In or tetravalent Sn in r²SCAN is often half the real one."], "caution": "Some of these results are doubtful; see the notes after them.", "values": {"static_permittivity": 9.11, "electronic_permittivity": 4.01, "ionic_permittivity": 5.11, "refractive_index": 2.0, "principal_refractive_indices": [1.986, 2.003, 2.017], "birefringence": 0.032, "reflectance_below_the_gap": 0.111, "electronic_polarisability_Å3_per_formula_unit": 12.5, "static_permittivity_tensor": [[8.87, 0, 0.27], [0, 9.04, 0], [0.27, 0, 9.43]], "electronic_permittivity_tensor": [[3.95, 0, 0.02], [0, 4.07, 0], [0.02, 0, 4.0]], "born_charges_e": [{"site": "Ca", "mean": 2.23, "tensor": [[2.18, 0, 0.08], [0, 2.13, 0], [0.05, 0, 2.38]]}, {"site": "Zn1", "mean": 2.08, "tensor": [[1.85, 0, 0.07], [0, 2.15, 0], [0.05, 0, 2.25]]}, {"site": "Zn2", "mean": 2.04, "tensor": [[2.16, 0, 0.16], [0, 2.13, 0], [0.14, 0, 1.83]]}, {"site": "Zn3", "mean": 2.1, "tensor": [[2.17, 0, -0.19], [0, 2.16, 0], [-0.14, 0, 1.97]]}, {"site": "O1", "mean": -2.09, "tensor": [[-1.99, 0, -0.16], [0, -2.19, 0], [-0.13, 0, -2.07]]}, {"site": "O2", "mean": -2.2, "tensor": [[-2.16, 0, -0.04], [0, -2.18, 0], [-0.04, 0, -2.24]]}, {"site": "O3", "mean": -2.06, "tensor": [[-2.21, 0, -0.02], [0, -1.96, 0], [-0.02, 0, -2.02]]}, {"site": "O4", "mean": -2.11, "tensor": [[-2.0, 0, 0.09], [0, -2.23, 0], [0.09, 0, -2.1]]}], "infrared_active_frequencies_cm-1": [89, 94, 98, 113, 121, 128, 237, 268, 299, 326, 340, 344, 406, 417, 433, 444, 461, 496, 502, 544, 548], "permittivity_that_each_adds": [0.0, 0.07, 0.0, 0.05, 0.0, 0.01, 0.03, 0.04, 0.0, 1.29, 1.02, 1.3, 0.25, 0.02, 0.16, 0.24, 0.36, 0.16, 0.0, 0.06, 0.02], "other_optical_frequencies_cm-1": [], "highest_polar_longitudinal_frequency_cm-1": 591}, "structure": {"cell": {"a": 12.103, "b": 3.374, "c": 5.784, "beta": 117.89}, "sites": [["Ca", "2a", 0, 0, 0], ["Zn", "2a", 0.2402, 0, 0.8913], ["Zn", "2a", 0.5006, 0, 0.4877], ["Zn", "2a", 0.7557, 0, 0.4133], ["O", "2a", 0.0552, 0, 0.6887], ["O", "2a", 0.3087, 0, 0.2922], ["O", "2a", 0.5742, 0, 0.2545], ["O", "2a", 0.7935, 0, 0.7895]], "relaxed_in": "r²SCAN", "starting_structure": "a calculated one from the Alexandria database"}, "ground_state": {"method": "r²SCAN", "program": "our DFT code", "energy_above_hull_meV_per_atom": 100, "magnetic_order": "none"}, "repeats": [{"of": "the dielectric response", "report": ["VASP calculated the response to a field from finite fields, and the vibrations at Γ from displacements in r²SCAN, for the crystal as our DFT code relaxed it.", "Electronic permittivity ε∞, with the ions held: 4.03 along b, and from 3.92 to 3.98 in the plane of a and c, with a mean of 3.98. Well below the gap and above the vibrations, the mean gives a refractive index of 1.994, and the birefringence is 0.028.", "Born charges in e, as means over directions, with their range over an element's sites: Ca +2.22, Zn +2.04 to +2.10, O −2.19 to −2.06.", "Static permittivity, with the ions free and the cell held: 8.89 along b, and from 8.62 to 9.34 in the plane of a and c, with a mean of 8.95. Of the 4.98 that the ions add to the mean, 1.29 comes from the vibration at 349 cm⁻¹ (kinetic energy 82% O and 17% Zn), 1.25 from that at 331 cm⁻¹ (82% O and 18% Zn) and 1.01 from that at 344 cm⁻¹ (86% O and 14% Zn). The polar vibrations' mean frequency, weighted by what each adds and taken over inverse squares, is 344 cm⁻¹. That leaves out those under 113 cm⁻¹, which together add only 0.07.", "Optical vibrations at Γ, without the longitudinal shift, run from 89 to 548 cm⁻¹, and number 21. The lowest one's kinetic energy is 43% Zn, 36% Ca and 21% O, and the highest one's 95% O. With the field that a long polar wave brings, the highest frequency in any direction is 595 cm⁻¹, and that vibration's kinetic energy is 83% O.", "VASP's response to a field is on a fixed k-mesh, and unlike our DFT code's has no test of its own error. We set its finite fields up to 2.5 times as strong as those from which VASP warns of tunnelling."]}], "notes_on_the_results": {"notes": ["The k-mesh may be coarse for the vibrations. It wasn't refined further, since a small error in their forces would change the static permittivity by under 4%.", "Of the 5.11 that the ions add to the mean permittivity, 1.30 comes from the vibration at 344 cm⁻¹ (kinetic energy 82% O and 17% Zn), 1.29 from that at 326 cm⁻¹ (81% O and 19% Zn) and 1.02 from that at 340 cm⁻¹ (86% O and 14% Zn). The polar vibrations' mean frequency, weighted by what each adds and taken over inverse squares, is 339 cm⁻¹. That leaves out those under 113 cm⁻¹, which together add only 0.08.", "The lowest optical vibration's kinetic energy is 43% Zn, 36% Ca and 21% O, and the highest one's 97% O.", "The remaining notes are on the crystal's structure and ground state.", "Learned potentials relaxed some other structures of this formula and put them higher, and DFT didn't calculate them, so one may still be lower."]}, "run_times": {"this_property": ["Our DFT code, r²SCAN DFPT Γ-point phonons, permittivity and Born charges with their ground state (8 atoms, 135 k-points, further k-points of its own for the field's response): 37 s on 16 vCPUs (AMD EPYC)."]}}